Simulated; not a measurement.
{"film": "amorphous In–Ga–Sn oxide (In:Ga:Sn = 1:1:1)", "defect": "one added H", "method": "Plane-wave PAW DFT in our DFT code, at the one k-point (¼, ¼, ¼) and at the film's own fixed lattice. r²SCAN found the structures, with the middle of a smooth cutoff at 330 eV in the searches and then at 540 eV. HSE06, DD-PBE0 and HISS are single points at those structures, at 510 eV. DD-PBE0 has 1/ε∞ = 0.269 of exact exchange, by the film's calculated ε∞, and HISS is a double range-separated hybrid. An even number of electrons was relaxed without spin, and then tested for a lower magnetic state in r²SCAN, but in the hybrids only at saddles with a narrow gap. \"HSE06, relaxed\" is no single point, but has each structure converged again in HSE06. At each charge DFT relaxed starting structures about the site, and for a full shell that stayed there a learned potential proposed more. The lowest form at the site was taken, which needn't be the lowest in the cell. Where hops were searched, it then settled, step by step, into any lower minimum that it reaches with its electrons kept, either over less than 0.2 eV or, if that minimum is no hop away, by a way no higher than its lowest hop. Values are for the settled form unless they say otherwise. H was searched throughout one sphere, of radius 3.5 Å about an O, so its forms lie at different places. At +1 it's a hydroxyl. At −1 it was searched as H⁻ on metal, and separately as a hydroxyl beside two electrons that metals trap within 4.2 Å of the H, and a level takes the lower of those in each method unless it says otherwise. That second search mostly began by drawing two metals together as the O between them made way, or by making room for a lone pair on any Sn, Sb or Ge. It had no learned potential, hops or settling, so how fast its form arises is unknown, and charge 0 wasn't started from it. A formation energy has the Fermi level at the conduction edge, counts O from ½O₂ and H from ½H₂ at rest, and has Kumagai and Oba's correction for a charge's images. A level (q/q′) is the Fermi level at which those charges tie. Levels are counted from the same method's conduction edge in the perfect cell, with its atoms at rest, so a negative one is in the gap and a positive one in the band. A hop moves an O or H by over 1.5 Å to another site, or changes what an H is bonded to. It keeps any trapped electrons at every minimum and saddle on its way, and in r²SCAN has a barrier back of at least 0.15 eV. Its barrier is r²SCAN's highest saddle over the start, with no zero-point energy or correction for images. Where it has several, those within 0.1 eV of that one were tested too, and some lower ones, as where its prefactor is large. Its rate adds the waiting time over any of them that lengthens the wait by a quarter or more in some method. An untested one may still be the slowest. A rate is along that one way, and counts no time in any minimum but the start. A hop's end may fall further. A single hop may be undone, so these aren't the activation energies of diffusion. Rates are from harmonic transition-state theory with quantum modes and no thermal expansion, times Skodje and Truhlar's tunnelling factor for a parabolic barrier. A prefactor is one saddle's rate divided by exp(−barrier/kT), so it includes the zero-point energy, which the barrier leaves out. Every method's rate has r²SCAN's prefactor, in which any other mode within 15 cm⁻¹ of zero counts as 15. A site that has no such form, as one that traps nothing, has no value. A hop is a site's lowest of its sort in r²SCAN, even where the defect would sooner ionise. A site has no value where none of that sort was converged, and may have none where its search suggests a lower one, so those that have one needn't be typical. Nor has it one in a method in which the hop is shallow, with a filled level at its start or a counted saddle over the conduction edge or within 0.3 eV of it. Two sites of a cell that give the same values, as where they lead to one form, count once. Each quantity is over the sites that have it in all the methods shown, and a method that lacks over a fifth of its sites isn't shown. Sites are grouped by the metals about the vacant site, the hydroxyl's O or the hydride, and for a level about the O that was taken out.", "film's_making": "The film is modelled by 6 cubic and periodic cells of 152 atoms, with no surface and no hydrogen of their own. They're fully oxidised (In at +3, Ga at +3, Sn at +4), so no cation dopes them, and they have no carriers. A learned potential cooled each from a melt, at 30 K/ps from 1,900 to 700 K, at no pressure. Its cations began mixed at random, and cells so small can't show whether they would separate. r²SCAN relaxed the cells to zero pressure, though a cube keeps a shear stress, mostly of 1 to 2 GPa, and aged them: it put a vacancy (neutral, and +2) or a proton at each O, or a hydride beside each metal atom, relaxed, undid that and relaxed again, and kept forms that were over 0.04 eV lower with no O–O or metal–metal bond. A wider search can still find lower ones. A sputtered or ALD film isn't made so, and its structure may differ.", "known_errors": {"levels": "A random sample of defects was repeated, across some tens of amorphous oxides of In or Sn with various other cations. At the same structures, 34 r²SCAN levels differed in VASP by 0.03 eV, and 70 formation energies by 0.05 (root mean squares; 2 and 4% of the gap). From each method's conduction edge, 136 levels lay on average 0.53 eV higher in r²SCAN than in the RPA with G₀W₀'s edge, and 0.38 higher in HSE06 (20 and 14% of G₀W₀'s gap). DD-PBE0's and HISS's differed from the RPA's by 2 and 4% of it (root mean squares), though their gaps are 19 and 23% wider. None of those was a one-electron level, or that of a hydroxyl's own search. At 16 sites in ten oxides with other cations than In, Ga and Zn, about 50% more starts were added to r²SCAN's search for a hydroxyl at −1. Fourteen kept their energy within 0.05 eV. One came out 0.09 eV higher, and one 0.74 lower, which lowers its level by about a third of r²SCAN's gap. The following tests are of the same methods in amorphous In–Ga–Zn oxides. At 34 sites r²SCAN's search was repeated with twice the effort and another seed. Of their 60 forms, 49 kept their energy within 0.05 eV. Seven came out lower, by up to 0.4 eV (about 30% of r²SCAN's gap), and four higher, by up to 0.75. Forms in five compositions were relaxed again in cells eight times as large, in r²SCAN at the lower cutoff and with no new search. Some bare vacancies then gave their electrons to the band, and fell by 0.4 to 1.5 eV (30% of r²SCAN's gap or more), so the small cell can hold forms that a film wouldn't. They were all three neutral ones whose filled level lay within 0.3 eV of the conduction edge, three of 13 from there to 0.7, and seven of nine at +1 within 0.6, but none of 13 deeper forms. With electrons kept at the defect, 39 levels moved by 0.05 eV (root mean square; 4% of that gap), and 81 formation energies by 0.06, but 20 others, in which more than five atoms move over 0.5 Å, by 0.18 (15%). Those tests were made before the hydroxyl was searched at −1. With about twice the starts its energy stayed within 0.05 eV at 17 of 24 sites, fell at six, by up to 0.3 eV (about 25% of r²SCAN's gap), and rose at one, by 0.4. A site then also starts from the whole cell's other minima, which lowered about one in eight, by a median of 0.3 eV and up to 1.2. Others may be missed by as much. In cells eight times as large, 20 forms with two electrons trapped beside one H were relaxed again too. Five of the nine whose filled level lay over r²SCAN's conduction edge or within 0.3 eV of it gave them to the band, but none of 11 deeper ones. With their electrons kept, their levels moved by 0.05 eV (root mean square; 3% of r²SCAN's gap). With the hydroxyl, 13 r²SCAN levels differed in VASP by 0.02 eV (2% of the gap), and 11 lay on average 0.57 eV over the RPA's, HSE06's 0.36 over, DD-PBE0's 0.04 under and HISS's 0.06 over (19, 12, 1 and 2% of G₀W₀'s gap). The correction for images puts its whole charge at the H, which by a model of two point charges lowers its level by about 0.02 eV.", "hops": "A random sample of defects was repeated, across some tens of amorphous oxides of In or Sn with various other cations. At the same structures, 55 r²SCAN barriers differed in VASP by 0.04 eV (root mean square; 5% of their mean). Against the RPA at the same structures, 227 barriers differed by 14% of their mean in r²SCAN, 8% in HSE06, 7% in DD-PBE0 and 18% in HISS (root mean squares). On average r²SCAN's were 7% lower, and HISS's 7% higher. The following tests are of the same methods in amorphous In–Ga–Zn oxides, and not in this film. At 34 sites r²SCAN's search was repeated with twice the effort and another seed. Of their 50 lowest barriers, 37 stayed within 0.05 eV. The rest moved by a median of 24%, and three several-fold, mostly as the defect began in another form. At the full cutoff and with opposite finite differences, 12 hops' r²SCAN prefactors moved by 0.08 of a decade (root mean square; 20%), but the harmonic approximation itself wasn't tested. Converged again in cells eight times as large, in r²SCAN at the lower cutoff, 61 barriers moved by 0.10 eV (root mean square; 12% of their mean), and most where the defect rearranges the film widely. Nine more had saddles whose filled level lay over r²SCAN's conduction edge or within 0.3 eV of it, and at least four of those ionised. Even with their electrons kept at the defect, the nine fell by 25% on average (17% in HSE06 at those structures), and two by over 75%. "}, "lab_check": {"levels": "Nothing that this method gives for defects in this film has been checked against measurements. Against six measured amorphous oxides with Sn or Mg, HSE06's gaps were on average 31% too narrow, and HISS's and DD-PBE0's 12 and 15% off (root mean squares). What follows is of the same method in oxides of In, Ga and Zn alone. We found no measured thermodynamic level or formation energy of this defect in an amorphous film, so those and their trends with composition are unchecked. r²SCAN and HSE06 make H a shallow donor in crystalline ZnO, In₂O₃ and β-Ga₂O₃, as H or muonium is observed to be, while DD-PBE0 and HISS put its (+1/−1) level 0.3 eV under β-Ga₂O₃'s conduction edge. In dense amorphous InGaZnO₄ each method makes the lowest H⁺ stabler than the lowest H⁻ up to the conduction edge, in all eight cells, and in HSE06 no neutral atom was stable at any of 58 sites, as measured carriers and muons imply. A hydroxyl beside two trapped electrons, which was searched after that check, is stabler than the cell's lowest H⁺ at the edge in one of them in DD-PBE0 and HISS, and in none in r²SCAN or HSE06. With no bar set, H⁻'s filled level there (at the 50 or so sites where it stood out from the valence band) was on average 27% shallower in HSE06 than a measured state that grows with H but may be OH's, and 3 to 6% deeper in HISS and DD-PBE0. Five of hydrogen's harmonic wavenumbers in crystalline ZnO and In₂O₃ were 5.3% from measured ones in r²SCAN (root mean square, with the stretches' anharmonicity taken out), which just misses our bar of 5%. HSE06's gap of amorphous InGaZnO₄ is 21% under measured ones, and DD-PBE0's and HISS's are 8 to 9% over.", "hops": "Nothing that this method gives for defects in this film has been checked against measurements. Against six measured amorphous oxides with Sn or Mg, HSE06's gaps were on average 31% too narrow, and HISS's and DD-PBE0's 12 and 15% off (root mean squares). What follows is of the same method in oxides of In, Ga and Zn alone. We found no measurement of single hops in a film, or of H⁻'s, so only H⁺'s long-range diffusion was tested. For H⁺ in crystalline In₂O₃, HSE06's diffusivity at 450 °C was 6 times the measured one, within our bar of 30 times, but its activation energy was 44% (0.21 eV) too high, which misses our bar of 25%. In amorphous InGaZnO₄, HSE06's diffusivity (a geometric mean of eight cells) was off from four measured ones by a factor of 12 (from the logarithms' root mean square), within the bar of 30, being about 12 times too low at 100 °C and 19 times too high at 400. Its activation energy was 54% (0.44 eV) over the slope through those four, which misses the bar of 25%, and the other methods' were 46 to 68% over. The search was widened after the first comparison, in which HSE06 had a factor of 14 and 61%. The four are from one study, by way of a later paper's figure, of films rich in H whose ratio we took to be 1:1:1, and don't lie on one line: deuterium's slope up to 200 °C is 0.89 eV, and H's from 300 °C is 1.29. In crystalline ZnO, where we set no bar as measured slopes disagree, HSE06's diffusivity at 300 °C was about 85 times two measured ones, which traps may lower. Models of films' anneals and transistors' drift that were built on like calculations have missed their tests against measurements."}, "density_g/cm³": 6.24, "sites": "12 in 6 cells, each chosen at random, apart from its cell's others", "mean_gap_eV": {"r²SCAN": 1.46, "HSE06": 2.48, "DD-PBE0": 3.37, "HISS": 3.46, "HSE06, relaxed": 2.54}, "sites_that_trap_no_further_electrons_in_r²SCAN,_which_alone_searched_them": 0, "other_sites_by_their_stable_charge_at_the_conduction_edge,_before_any_hop": {"r²SCAN": {"+1": 12}, "HSE06": {"+1": 12}, "DD-PBE0": {"+1": 10, "−1": 2}, "HISS": {"+1": 11, "−1": 1}, "HSE06, relaxed": {"+1": 12}}, "sites_whose_lowest_way_out_found_in_r²SCAN_is_to_ionise,_by_charge": {"−1": 3}, "the level (+1/−1) from the conduction edge, in eV": {"sites": 12, "mean": {"r²SCAN": 0.82, "HSE06": 0.67, "DD-PBE0": 0.3, "HISS": 0.37, "HSE06, relaxed": 0.61}, "standard_deviation": {"r²SCAN": 0.2, "HSE06": 0.22, "DD-PBE0": 0.23, "HISS": 0.27, "HSE06, relaxed": 0.22}, "least": {"r²SCAN": 0.51, "HSE06": 0.3, "DD-PBE0": -0.08, "HISS": -0.08, "HSE06, relaxed": 0.24}, "most": {"r²SCAN": 1.24, "HSE06": 1.07, "DD-PBE0": 0.71, "HISS": 0.76, "HSE06, relaxed": 1.03}, "note": "At 5 of those 12 sites it rests on a form that is shallow in r²SCAN, with a filled level over the conduction edge or within 0.3 eV of it, and half or more of such forms ionised in a larger cell of an In–Ga–Zn oxide."}, "the level (+1/−1) from the conduction edge once each charge has made the most downhill of its lowest few hops, if any, in eV": {"sites": 12, "mean": {"r²SCAN": 0.82, "HSE06": 0.67, "DD-PBE0": 0.3, "HISS": 0.36, "HSE06, relaxed": 0.62}, "standard_deviation": {"r²SCAN": 0.21, "HSE06": 0.23, "DD-PBE0": 0.23, "HISS": 0.25, "HSE06, relaxed": 0.23}, "least": {"r²SCAN": 0.51, "HSE06": 0.3, "DD-PBE0": -0.08, "HISS": -0.08, "HSE06, relaxed": 0.24}, "most": {"r²SCAN": 1.24, "HSE06": 1.07, "DD-PBE0": 0.71, "HISS": 0.76, "HSE06, relaxed": 1.03}, "note": "At 5 of those 12 sites it rests on a form that is shallow in r²SCAN, with a filled level over the conduction edge or within 0.3 eV of it, and half or more of such forms ionised in a larger cell of an In–Ga–Zn oxide."}, "the formation energy at charge +1, in eV": {"sites": 12, "mean": {"r²SCAN": -1.2, "HSE06": -1.06, "DD-PBE0": -0.69, "HISS": -0.71, "HSE06, relaxed": -1.0}, "standard_deviation": {"r²SCAN": 0.23, "HSE06": 0.27, "DD-PBE0": 0.28, "HISS": 0.37, "HSE06, relaxed": 0.27}, "least": {"r²SCAN": -1.53, "HSE06": -1.4, "DD-PBE0": -1.02, "HISS": -1.25, "HSE06, relaxed": -1.37}, "most": {"r²SCAN": -0.7, "HSE06": -0.5, "DD-PBE0": -0.12, "HISS": -0.06, "HSE06, relaxed": -0.44}}, "the formation energy at charge −1, in eV": {"sites": 12, "mean": {"r²SCAN": 0.43, "HSE06": 0.27, "DD-PBE0": -0.09, "HISS": 0.03, "HSE06, relaxed": 0.22}, "standard_deviation": {"r²SCAN": 0.35, "HSE06": 0.42, "DD-PBE0": 0.44, "HISS": 0.56, "HSE06, relaxed": 0.41}, "least": {"r²SCAN": -0.14, "HSE06": -0.37, "DD-PBE0": -0.78, "HISS": -0.92, "HSE06, relaxed": -0.41}, "most": {"r²SCAN": 0.98, "HSE06": 1.12, "DD-PBE0": 0.82, "HISS": 1.31, "HSE06, relaxed": 1.07}, "note": "At 5 of those 12 sites it rests on a form that is shallow in r²SCAN, with a filled level over the conduction edge or within 0.3 eV of it, and half or more of such forms ionised in a larger cell of an In–Ga–Zn oxide."}, "the highest filled Kohn–Sham level with over 8% on H, where that is near or over the valence edge, at charge −1, from the conduction edge, in eV": {"sites": 7, "mean": {"r²SCAN": -1.01, "HSE06": -1.85, "DD-PBE0": -2.71, "HISS": -2.69, "HSE06, relaxed": -1.9}, "standard_deviation": {"r²SCAN": 0.26, "HSE06": 0.27, "DD-PBE0": 0.27, "HISS": 0.28, "HSE06, relaxed": 0.26}, "least": {"r²SCAN": -1.31, "HSE06": -2.18, "DD-PBE0": -3.04, "HISS": -3.04, "HSE06, relaxed": -2.22}, "most": {"r²SCAN": -0.63, "HSE06": -1.5, "DD-PBE0": -2.36, "HISS": -2.32, "HSE06, relaxed": -1.53}, "note": "It leaves out any site whose level is buried in the valence band in one of these methods, and so may be too shallow."}, "the trapped electrons' Kohn–Sham level, where it's the highest filled one, at charge −1, from the conduction edge, in eV": {"sites": 12, "mean": {"r²SCAN": -0.41, "HSE06": -0.99, "DD-PBE0": -1.79, "HISS": -1.55, "HSE06, relaxed": -1.12}, "standard_deviation": {"r²SCAN": 0.33, "HSE06": 0.4, "DD-PBE0": 0.42, "HISS": 0.48, "HSE06, relaxed": 0.35}, "least": {"r²SCAN": -0.91, "HSE06": -1.6, "DD-PBE0": -2.42, "HISS": -2.25, "HSE06, relaxed": -1.69}, "most": {"r²SCAN": 0.24, "HSE06": -0.14, "DD-PBE0": -0.88, "HISS": -0.51, "HSE06, relaxed": -0.43}, "note": "It leaves out any site whose level is buried in the valence band in one of these methods, and so may be too shallow. At 5 of those 12 sites it rests on a form that is shallow in r²SCAN, with a filled level over the conduction edge or within 0.3 eV of it, and half or more of such forms ionised in a larger cell of an In–Ga–Zn oxide."}, "the level (+1/−1) from the conduction edge with H⁻ alone at −1, in eV": {"sites": 11, "mean": {"r²SCAN": 1.37, "HSE06": 1.23, "DD-PBE0": 0.84, "HISS": 0.85, "HSE06, relaxed": 1.17}, "standard_deviation": {"r²SCAN": 0.18, "HSE06": 0.18, "DD-PBE0": 0.18, "HISS": 0.2, "HSE06, relaxed": 0.18}, "least": {"r²SCAN": 1.04, "HSE06": 0.88, "DD-PBE0": 0.5, "HISS": 0.47, "HSE06, relaxed": 0.83}, "most": {"r²SCAN": 1.62, "HSE06": 1.45, "DD-PBE0": 1.07, "HISS": 1.15, "HSE06, relaxed": 1.41}}, "the formation energy at charge −1 with H⁻ alone, in eV": {"sites": 11, "mean": {"r²SCAN": 1.56, "HSE06": 1.4, "DD-PBE0": 1.01, "HISS": 0.98, "HSE06, relaxed": 1.37}, "standard_deviation": {"r²SCAN": 0.34, "HSE06": 0.33, "DD-PBE0": 0.33, "HISS": 0.36, "HSE06, relaxed": 0.33}, "least": {"r²SCAN": 1.09, "HSE06": 0.95, "DD-PBE0": 0.53, "HISS": 0.4, "HSE06, relaxed": 0.87}, "most": {"r²SCAN": 2.23, "HSE06": 2.08, "DD-PBE0": 1.69, "HISS": 1.67, "HSE06, relaxed": 2.04}}, "the energy at charge −1 of the hydroxyl beside trapped electrons, over H⁻'s, in eV": {"sites": 11, "mean": {"r²SCAN": -1.1, "HSE06": -1.1, "DD-PBE0": -1.08, "HISS": -0.93, "HSE06, relaxed": -1.12}, "standard_deviation": {"r²SCAN": 0.15, "HSE06": 0.15, "DD-PBE0": 0.17, "HISS": 0.29, "HSE06, relaxed": 0.15}, "least": {"r²SCAN": -1.25, "HSE06": -1.31, "DD-PBE0": -1.31, "HISS": -1.36, "HSE06, relaxed": -1.28}, "most": {"r²SCAN": -0.76, "HSE06": -0.76, "DD-PBE0": -0.73, "HISS": -0.36, "HSE06, relaxed": -0.77}, "note": "At 5 of those 11 sites it rests on a form that is shallow in r²SCAN, with a filled level over the conduction edge or within 0.3 eV of it, and half or more of such forms ionised in a larger cell of an In–Ga–Zn oxide."}, "the barrier of the lowest hop found at charge +1 (the proton moves to another O), in eV": {"sites": 11, "mean": {"r²SCAN": 0.74, "HSE06": 0.79, "DD-PBE0": 0.8, "HISS": 0.89, "HSE06, relaxed": 0.79}, "standard_deviation": {"r²SCAN": 0.27, "HSE06": 0.33, "DD-PBE0": 0.34, "HISS": 0.43, "HSE06, relaxed": 0.33}, "least": {"r²SCAN": 0.4, "HSE06": 0.39, "DD-PBE0": 0.38, "HISS": 0.33, "HSE06, relaxed": 0.39}, "most": {"r²SCAN": 1.14, "HSE06": 1.35, "DD-PBE0": 1.39, "HISS": 1.69, "HSE06, relaxed": 1.37}}, "log10 of the rate per second of the lowest hop found at charge +1 (the proton moves to another O), at 100 °C": {"sites": 11, "mean": {"r²SCAN": 4.1, "HSE06": 3.4, "DD-PBE0": 3.2, "HISS": 2.1, "HSE06, relaxed": 3.4}, "standard_deviation": {"r²SCAN": 3.5, "HSE06": 4.2, "DD-PBE0": 4.3, "HISS": 5.6, "HSE06, relaxed": 4.2}}, "log10 of the rate per second of the lowest hop found at charge +1 (the proton moves to another O), at 250 °C": {"sites": 11, "mean": {"r²SCAN": 6.6, "HSE06": 6.2, "DD-PBE0": 6.0, "HISS": 5.2, "HSE06, relaxed": 6.1}, "standard_deviation": {"r²SCAN": 2.4, "HSE06": 2.9, "DD-PBE0": 3.0, "HISS": 3.9, "HSE06, relaxed": 2.9}}, "log10 of the rate per second of the lowest hop found at charge +1 (the proton moves to another O), at 400 °C": {"sites": 11, "mean": {"r²SCAN": 8.1, "HSE06": 7.7, "DD-PBE0": 7.6, "HISS": 7.0, "HSE06, relaxed": 7.7}, "standard_deviation": {"r²SCAN": 1.9, "HSE06": 2.2, "DD-PBE0": 2.3, "HISS": 3.0, "HSE06, relaxed": 2.2}}, "the barrier of the lowest hop found at charge −1 (H moves among the metals), in eV": {"sites": 8, "mean": {"r²SCAN": 0.66, "HSE06": 0.69, "DD-PBE0": 0.7, "HISS": 0.78, "HSE06, relaxed": 0.69}, "standard_deviation": {"r²SCAN": 0.25, "HSE06": 0.26, "DD-PBE0": 0.27, "HISS": 0.3, "HSE06, relaxed": 0.27}, "least": {"r²SCAN": 0.27, "HSE06": 0.35, "DD-PBE0": 0.34, "HISS": 0.32, "HSE06, relaxed": 0.35}, "most": {"r²SCAN": 0.89, "HSE06": 1.0, "DD-PBE0": 1.02, "HISS": 1.17, "HSE06, relaxed": 0.99}, "note": "In r²SCAN the defect would probably ionise first at 2 of them."}, "log10 of the rate per second of the lowest hop found at charge −1 (H moves among the metals), at 100 °C": {"sites": 8, "mean": {"r²SCAN": 4.6, "HSE06": 4.2, "DD-PBE0": 4.0, "HISS": 2.9, "HSE06, relaxed": 4.2}, "standard_deviation": {"r²SCAN": 3.1, "HSE06": 3.1, "DD-PBE0": 3.2, "HISS": 3.5, "HSE06, relaxed": 3.2}}, "log10 of the rate per second of the lowest hop found at charge −1 (H moves among the metals), at 250 °C": {"sites": 8, "mean": {"r²SCAN": 7.1, "HSE06": 6.8, "DD-PBE0": 6.7, "HISS": 5.9, "HSE06, relaxed": 6.8}, "standard_deviation": {"r²SCAN": 2.1, "HSE06": 2.2, "DD-PBE0": 2.2, "HISS": 2.4, "HSE06, relaxed": 2.2}}, "log10 of the rate per second of the lowest hop found at charge −1 (H moves among the metals), at 400 °C": {"sites": 8, "mean": {"r²SCAN": 8.5, "HSE06": 8.3, "DD-PBE0": 8.2, "HISS": 7.6, "HSE06, relaxed": 8.3}, "standard_deviation": {"r²SCAN": 1.6, "HSE06": 1.6, "DD-PBE0": 1.6, "HISS": 1.8, "HSE06, relaxed": 1.7}}, "the barrier of the lowest hop found at charge −1 (from H on metal to a hydroxyl), in eV": {"sites": 7, "mean": {"HSE06": 1.0, "DD-PBE0": 1.04, "HISS": 1.25, "HSE06, relaxed": 1.0}, "standard_deviation": {"HSE06": 0.46, "DD-PBE0": 0.46, "HISS": 0.52, "HSE06, relaxed": 0.45}, "least": {"HSE06": 0.42, "DD-PBE0": 0.45, "HISS": 0.57, "HSE06, relaxed": 0.45}, "most": {"HSE06": 1.88, "DD-PBE0": 1.92, "HISS": 2.21, "HSE06, relaxed": 1.87}, "note": "In r²SCAN the defect would probably ionise first at 1 of them, and the hop is shallow at 4 of them, where a larger cell would probably lower its barrier."}, "log10 of the rate per second of the lowest hop found at charge −1 (from H on metal to a hydroxyl), at 100 °C": {"sites": 7, "mean": {"HSE06": 1.5, "DD-PBE0": 1.0, "HISS": -1.9, "HSE06, relaxed": 1.5}, "standard_deviation": {"HSE06": 5.5, "DD-PBE0": 5.6, "HISS": 6.3, "HSE06, relaxed": 5.4}}, "log10 of the rate per second of the lowest hop found at charge −1 (from H on metal to a hydroxyl), at 250 °C": {"sites": 7, "mean": {"HSE06": 4.9, "DD-PBE0": 4.6, "HISS": 2.5, "HSE06, relaxed": 5.0}, "standard_deviation": {"HSE06": 4.0, "DD-PBE0": 4.0, "HISS": 4.5, "HSE06, relaxed": 3.9}}, "log10 of the rate per second of the lowest hop found at charge −1 (from H on metal to a hydroxyl), at 400 °C": {"sites": 7, "mean": {"HSE06": 6.9, "DD-PBE0": 6.6, "HISS": 5.0, "HSE06, relaxed": 6.9}, "standard_deviation": {"HSE06": 3.1, "DD-PBE0": 3.1, "HISS": 3.4, "HSE06, relaxed": 3.0}}}